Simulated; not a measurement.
{"film": "amorphous Ga–Sn oxide (Ga:Sn = 1:1)", "defect": "one H in an oxygen vacancy", "series": "Single H atoms in oxygen vacancies in amorphous Ga–Sn oxide (Ga:Sn = 1:1), from site to site", "method": "Plane-wave PAW DFT in our DFT code, at the one k-point (¼, ¼, ¼) and at the film's own fixed lattice. r²SCAN found the structures, with the middle of a smooth cutoff at 330 eV in the searches and then at 540 eV. HSE06, DD-PBE0 and HISS are single points at those structures, at 510 eV. DD-PBE0 has 1/ε∞ = 0.279 of exact exchange, by the film's calculated ε∞, and HISS is a double range-separated hybrid. An even number of electrons was relaxed without spin, and then tested for a lower magnetic state in r²SCAN, but in the hybrids only at saddles with a narrow gap. \"HSE06, relaxed\" is no single point, but has each structure converged again in HSE06. At each charge DFT relaxed starting structures about the site, and for a full shell that stayed there a learned potential proposed more. The lowest form at the site was taken, which needn't be the lowest in the cell. Where hops were searched, it then settled, step by step, into any lower minimum that it reaches with its electrons kept, either over less than 0.2 eV or, if that minimum is no hop away, by a way no higher than its lowest hop. Values are for the settled form unless they say otherwise. Only forms with the H on metal were searched, and a hydroxyl beside trapped electrons may lie lower, as one did by 1.1 eV in r²SCAN in a cell of amorphous SnO₂. Further electrons count as the defect's if a metal within 4.2 Å of the H has a good share of them, so their trap may be a new bond beside it. Some starts at −1 moved metals, an O or the H by 1 to 3 Å to make room for one, and how fast such a form arises is unknown. The learned potential followed up only the first round of those starts, and only where that gave a new or lower form. A formation energy has the Fermi level at the conduction edge, counts O from ½O₂ and H from ½H₂ at rest, and has Kumagai and Oba's correction for a charge's images. A level (q/q′) is the Fermi level at which those charges tie. Levels are counted from the same method's conduction edge in the perfect cell, with its atoms at rest, so a negative one is in the gap and a positive one in the band. That edge is at Γ, from a 2×2×2 mesh. Electrons that spread over more than a quarter of the atoms are the band's, and give no value. Atoms' shares and charges, lengths and harmonic wavenumbers are r²SCAN's. A free energy adds the ideal gas and three modes for each atom that comes or goes, and no other change in the film's vibrations or edges. To see whether the glass itself had relaxed, each full shell's form was undone, with any missing O put back in the best of up to 25 holes. A form one hop away wasn't, and may include such a gain. It's the end of one of the lowest few hops, and others may end lower. A metal counts as bonded to O and to H within 2.35 and 2.2 Å for Ga and 2.6 and 2.35 Å for Sn. A bond to O is broken or made if it passes that by 0.15 Å on both sides. Coordinates are in Å from the O, the vacant site, the H or the middle of two H.", "film's_making": "The film is modelled by 6 cubic and periodic cells of 154 atoms, with no surface and no hydrogen of their own. They're fully oxidised (Ga at +3, Sn at +4), so no cation dopes them, and they have no carriers. A learned potential cooled each from a melt, at 30 K/ps from 1,900 to 700 K, at no pressure. Its cations began mixed at random, and cells so small can't show whether they would separate. r²SCAN relaxed the cells to zero pressure, though a cube keeps a shear stress, mostly of 1 to 2 GPa, and aged them: it put a vacancy (neutral, and +2) or a proton at each O, or a hydride beside each metal atom, relaxed, undid that and relaxed again, and kept forms that were over 0.04 eV lower with no O–O or metal–metal bond. A wider search can still find lower ones. A sputtered or ALD film isn't made so, and its structure may differ.", "known_errors": "A random sample of defects was repeated, across some tens of amorphous oxides of In or Sn with various other cations. At the same structures, 34 r²SCAN levels differed in VASP by 0.03 eV, and 70 formation energies by 0.05 (root mean squares; 2 and 4% of the gap). From each method's conduction edge, 136 levels lay on average 0.53 eV higher in r²SCAN than in the RPA with G₀W₀'s edge, and 0.38 higher in HSE06 (20 and 14% of G₀W₀'s gap). DD-PBE0's and HISS's differed from the RPA's by 2 and 4% of it (root mean squares), though their gaps are 19 and 23% wider. None of those was a one-electron level, or that of a hydroxyl's own search. The following tests are of the same methods in amorphous In–Ga–Zn oxides, and not in this film. At 34 sites r²SCAN's search was repeated with twice the effort and another seed. Of their 60 forms, 49 kept their energy within 0.05 eV. Seven came out lower, by up to 0.4 eV (about 30% of r²SCAN's gap), and four higher, by up to 0.75. Forms in five compositions were relaxed again in cells eight times as large, in r²SCAN at the lower cutoff and with no new search. Some bare vacancies then gave their electrons to the band, and fell by 0.4 to 1.5 eV (30% of r²SCAN's gap or more), so the small cell can hold forms that a film wouldn't. They were all three neutral ones whose filled level lay within 0.3 eV of the conduction edge, three of 13 from there to 0.7, and seven of nine at +1 within 0.6, but none of 13 deeper forms. With electrons kept at the defect, 39 levels moved by 0.05 eV (root mean square; 4% of that gap), and 81 formation energies by 0.06, but 20 others, in which more than five atoms move over 0.5 Å, by 0.18 (15%). Those tests were made before starts that rearrange the film were added at −1. With about twice the starts, that form's energy then stayed within 0.05 eV at 11 of 16 sites, fell at two, by up to 0.7 eV (about half of r²SCAN's gap), and rose at three, by up to 0.5. In cells eight times as large, 20 forms with two electrons trapped beside one H were relaxed again too. Five of the nine whose filled level lay over r²SCAN's conduction edge or within 0.3 eV of it gave them to the band, but none of 11 deeper ones. With their electrons kept, their levels moved by 0.05 eV (root mean square; 3% of r²SCAN's gap).", "lab_check": "Nothing that this method gives for defects in this film has been checked against measurements. Against six measured amorphous oxides with Sn or Mg, HSE06's gaps were on average 31% too narrow, and HISS's and DD-PBE0's 12 and 15% off (root mean squares). What follows is of the same method in oxides of In, Ga and Zn alone. We found no measured thermodynamic level or formation energy of this defect in an amorphous film, so those and their trends with composition are unchecked. In crystalline ZnO, r²SCAN makes H on an O site a shallow donor, as is observed. Five of hydrogen's harmonic wavenumbers in crystalline ZnO and In₂O₃ were 5.3% from measured ones in r²SCAN (root mean square, with the stretches' anharmonicity taken out), which just misses our bar of 5%. This defect's two were 8% low and 5% high. HSE06's gap of amorphous InGaZnO₄ is 21% under measured ones, and DD-PBE0's and HISS's are 8 to 9% over.", "cell": {"atoms": "Ga28 Sn28 O98", "side_Å": 12.39, "film's_density_g/cm³": 5.95}, "site": "cell 6, site 150 (Ga2Sn), an O that was chosen at random, apart from its cell's others", "that_O_in_the_perfect_film": {"its_metals_(and_how_many_O_each_has)": "Ga at 1.88 Å (5 O), Ga at 1.90 Å (5 O), Sn at 2.09 Å (6 O)", "Bader_charge_e": -1.28, "electron's_potential_energy_over_the_mean_at_O_eV": 0.36, "atoms_within_3.5_Å_xyz": "O 0.00 0.00 0.00; Ga -1.87 -0.11 -0.19; Ga 0.97 0.75 1.44; Sn 0.04 -2.06 0.37; O -1.76 -1.46 1.20; O -1.32 -1.90 -1.26; O 2.43 0.82 -0.66; O 1.41 -1.49 1.78; O -2.15 1.44 0.91; O 1.59 -2.35 -0.90; O 0.62 2.74 1.03; O -0.21 0.61 2.95; Ga 2.66 -0.89 -1.53; O -1.04 0.66 -3.05; O 2.80 0.93 1.88"}, "cell's_gap_eV": {"r²SCAN": 1.59, "HSE06": 2.6, "DD-PBE0": 3.58, "HISS": 3.54, "HSE06, relaxed": 2.68}, "calculated_static_permittivity_in_the_correction": 12.2, "charges": [{"charge": "+1", "starting_structures": "24", "hydrogen_is": "H on metal", "hydrogen": [{"nearest_O_Å": 2.424, "its_metals": "Ga at 1.66 Å (4 O), Sn at 2.24 Å (5 O)", "Bader_charge_e": -0.46}], "from_the_chosen_site_Å": 0.3, "film's_change": {"furthest_move": "O by 0.41 Å", "bonds_made": "1 Ga–O"}, "atoms_within_3.5_Å_xyz": "H 0.00 0.00 0.00; Ga -1.65 -0.14 -0.05; Sn 0.20 -2.17 0.54; Ga 1.36 0.79 1.64; O 2.29 0.76 -0.25; O -1.10 -1.93 -1.08; O -1.50 -1.45 1.39; O -1.87 1.40 1.08; O 1.57 -1.32 1.78; O -0.82 0.63 -2.82; O 1.76 -2.39 -0.71; O 0.85 2.72 1.24; O 0.07 0.61 3.07; Ga 2.84 -0.93 -1.30; O -3.12 0.04 -1.15", "H's_wavenumbers_cm⁻¹": [1559, 876, 733], "formation_energy_eV": {"r²SCAN": 3.23, "HSE06": 3.26, "DD-PBE0": 3.72, "HISS": 3.94, "HSE06, relaxed": 3.3}, "of_which_the_images'_correction_in_r²SCAN_eV": 0.12, "to_add_for_a_free_energy_eV": {"for its H, against 0.05 bar of H₂": {"100 °C": 0.31, "250 °C": 0.43}, "note": "Those two gases can't be in equilibrium together. In H₂, water sets a far lower potential for O, which wasn't calculated."}}, {"charge": "0", "starting_structures": "7, of which 4 gave electrons to the conduction band", "hydrogen_is": "H on metal", "hydrogen": [{"nearest_O_Å": 2.521, "its_metals": "Ga at 1.60 Å (3 O), Sn at 2.16 Å (5 O)", "Bader_charge_e": -0.41}], "trapped_electrons": {"of_the_highest_filled_level": "Sn with 5 O has 29% (and gains 0.47 e)"}, "from_the_chosen_site_Å": 0.45, "film's_change": {"furthest_move": "Sn by 2.68 Å", "move_over_0.5_Å": "2 Sn, 2 Ga and 3 O", "bonds_broken": "2 Ga–O and 7 Sn–O", "bonds_made": "4 Ga–O and 4 Sn–O"}, "trapped_electrons'_Kohn–Sham_level_eV": {"r²SCAN": -0.25, "HSE06": -0.75, "DD-PBE0": -1.61, "HISS": -1.27, "HSE06, relaxed": -0.9}, "formation_energy_eV": {"r²SCAN": 4.36, "HSE06": 4.17, "DD-PBE0": 4.22, "HISS": 4.48, "HSE06, relaxed": 4.17}}, {"charge": "−1", "starting_structures": "74, of which 45 gave electrons to the conduction band, 9 trapped their charge elsewhere in the film and 1 went to another place or bonding", "hydrogen_is": "H on metal", "hydrogen": [{"nearest_O_Å": 2.535, "its_metals": "Ga at 1.60 Å (3 O), Sn at 2.19 Å (5 O)", "Bader_charge_e": -0.42}], "trapped_electrons": {"of_the_highest_filled_level": "Sn with 5 O has 31% (and gains 0.93 e)"}, "from_the_chosen_site_Å": 0.5, "film's_change": {"furthest_move": "Sn by 2.79 Å", "move_over_0.5_Å": "2 Sn, 2 Ga and 3 O", "bonds_broken": "2 Ga–O and 6 Sn–O", "bonds_made": "4 Ga–O and 3 Sn–O"}, "atoms_within_3.5_Å_xyz": "H 0.00 0.00 0.00; Ga -1.59 0.11 0.18; Sn 0.12 -2.13 0.51; O -1.55 -1.35 1.48; O -1.20 -2.01 -0.98; O -0.76 0.70 -2.51; O -1.87 1.57 1.29; O 2.68 0.81 -0.30; O 1.28 -1.61 2.11; O 1.79 -2.27 -0.56; O -0.05 0.63 3.14; O -3.07 0.13 -0.91; Ga 2.93 -0.86 -1.19; O 0.85 2.98 1.60", "H's_wavenumbers_cm⁻¹": [1713, 881, 752], "trapped_electrons'_Kohn–Sham_level_eV": {"r²SCAN": -0.18, "HSE06": -0.72, "DD-PBE0": -1.57, "HISS": -1.18, "HSE06, relaxed": -0.86}, "formation_energy_eV": {"r²SCAN": 4.51, "HSE06": 4.05, "DD-PBE0": 3.68, "HISS": 4.01, "HSE06, relaxed": 4.0}, "of_which_the_images'_correction_in_r²SCAN_eV": 0.04, "to_add_for_a_free_energy_eV": {"note": "Those two gases can't be in equilibrium together. In H₂, water sets a far lower potential for O, which wasn't calculated."}}], "level_(+1/−1)_from_the_conduction_edge_eV": {"r²SCAN": 0.64, "HSE06": 0.39, "DD-PBE0": -0.02, "HISS": 0.03, "HSE06, relaxed": 0.35}, "stable_charge_at_the_conduction_edge,_before_any_hop": {"r²SCAN": "+1", "HSE06": "+1", "DD-PBE0": "−1", "HISS": "+1", "HSE06, relaxed": "+1"}, "those_methods_agree_on_it": false, "formation_energy_of_this_site's_vacancy_with_no_H,_before_any_settling_elsewhere,_by_charge_eV": {"+2": {"r²SCAN": 3.1, "HSE06": 3.29, "DD-PBE0": 4.18, "HISS": 4.36, "HSE06, relaxed": 3.39}, "0": {"r²SCAN": 4.4, "HSE06": 4.26, "DD-PBE0": 4.35, "HISS": 4.8, "HSE06, relaxed": 4.25}}, "energy_of_filling_it_from_H₂,_for_each_H,_with_electrons_at_the_conduction_edge_eV": {"from charge 0 to +1": {"r²SCAN": -1.17, "HSE06": -0.99, "DD-PBE0": -0.63, "HISS": -0.86, "HSE06, relaxed": -0.94}, "from charge +2 to +1": {"r²SCAN": 0.13, "HSE06": -0.03, "DD-PBE0": -0.46, "HISS": -0.43, "HSE06, relaxed": -0.08}}, "notes": ["At charge 0, in r²SCAN, the highest filled level lies over the conduction edge or within 0.6 eV of it, so in a larger cell the band may take its electrons.", "At charge −1, in r²SCAN, the highest filled level lies over the conduction edge or within 0.3 eV of it, so in a larger cell the band may take its electrons.", "At charge −1, a start whose charge was trapped further off, and so doesn't count as this defect's, lay 0.1 eV lower in the search.", "At charge −1, the film doesn't go back once the defect is undone, but in r²SCAN stays 0.72 eV over where it began."], "note_on_the_runs": "A run of rough relaxations has up to four, with the time of all and the steps of the longest.", "run_times": ["rough r²SCAN relaxations of a search, in our DFT code, 43 runs (154 atoms): 48 to 2,064 s each on 4 vCPUs (AMD EPYC, Intel Xeon).", "relaxations with a learned potential, and not DFT, 2 runs (154 atoms): 5 to 6 s each on one shared H100.", "r²SCAN relaxation and single point, in our DFT code, 5 runs (154 atoms): 158 to 938 s each on 8 vCPUs (AMD EPYC, Intel Xeon).", "single points in HSE06, DD-PBE0, HISS, with the search for lower states, in our DFT code, 4 runs (154 atoms): 946 to 2,678 s each on 16 vCPUs (AMD EPYC, Intel Xeon).", "HSE06 relaxation and single point, in our DFT code, 4 runs (154 atoms): 382 to 1,607 s each on 16 vCPUs (AMD EPYC, Intel Xeon).", "r²SCAN force constants by finite differences, in our DFT code, 3 runs (154 atoms): 134 to 168 s each on 8 vCPUs (AMD EPYC).", "the molecule O₂ in each method, in our DFT code (2 atoms): 69 s on one H200.", "the molecule H₂ in each method, in our DFT code (2 atoms): 52 s on one H200.", "single points in r²SCAN, HSE06, DD-PBE0, HISS, with the search for lower states, in our DFT code (154 atoms): 6,032 s on 32 vCPUs (Intel Xeon).", "single points in HSE06, with the search for lower states, in our DFT code (154 atoms): 32 s on one H100."]}